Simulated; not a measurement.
{"formula": "Sr3Si8P14", "space_group": "P2_1/c", "property": "spin–orbit splittings at the band edges", "method": {"name": "r²SCAN with spin–orbit coupling", "program": "dft", "known_error": "In our tests on 11 semiconductors with no atom heavier than tellurium, r²SCAN's split-off energies were typically 5% under the measured ones (in Carrier and Wei, arXiv:cond-mat/0403409), while its gaps are usually too narrow, and its spin splittings have had only one test against measurement (Sakano et al., arXiv:1205.3005)."}, "notes": ["The bands, and so the gap, were made self-consistent with spin–orbit coupling, with no atom moved.", "The crystal has an inversion, which with time reversal keeps every level twofold, so no band's spins are split.", "Coordinates of k are in the reciprocal axes of the conventional cell.", "The remaining notes are on the crystal's structure and ground state.", "The gap in r²SCAN is typically 20 to 30% too narrow, by our tests."], "values": {"r²SCAN_gap_without_the_coupling_eV": 1.17, "r²SCAN_gap_with_the_coupling_eV": 1.16, "valence_top_at": "Γ", "conduction_bottom_at": "near k = (0.06, 0, −0.43)", "valence_spin_splitting_meV": 0, "valence_spin_splitting_coefficient_α_eV_Å": 0, "conduction_spin_splitting_meV": 0, "conduction_spin_splitting_coefficient_α_eV_Å": 0}, "structure": {"cell": {"a": 12.402, "b": 13.74, "c": 6.352, "beta": 90.67}, "sites": [["Sr", "2a", 0, 0, 0], ["Sr", "4e", 0.3298, 0.157, 0.8222], ["Si", "4e", 0.0777, 0.1862, 0.4632], ["Si", "4e", 0.1144, 0.6861, 0.0368], ["Si", "4e", 0.3497, 0.6892, 0.3793], ["Si", "4e", 0.3492, 0.5485, 0.8837], ["P", "4e", 0.1386, 0.0528, 0.6272], ["P", "4e", 0.1412, 0.1843, 0.1359], ["P", "4e", 0.1675, 0.5489, 0.8717], ["P", "4e", 0.1698, 0.6758, 0.3782], ["P", "4e", 0.4104, 0.1007, 0.2972], ["P", "4e", 0.4176, 0.5573, 0.2196], ["P", "4e", 0.4206, 0.6799, 0.7116]], "relaxed_in": "r²SCAN", "starting_structure": "a guess, made by putting other elements into another crystal's structure, and relaxing or resizing it with learned potentials"}, "ground_state": {"method": "r²SCAN", "program": "dft", "energy_above_hull_meV_per_atom": 0, "magnetic_order": "none"}, "notes_on_the_results": {"notes": ["Without the coupling, neither edge is a threefold level that lies clear of the other bands, so no split-off energy is given."]}, "run_times": {"this_property": ["r²SCAN+SOC single point with band energies (50 atoms, 8 k-points, with a search for the band edges over many further k-points): 49 s on 16 vCPUs (AMD EPYC)."]}}